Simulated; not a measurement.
{"formula": "HfFe6Al6", "space_group": "Immm", "property": "a calculation that gave no result", "of": {"calculation": "magnetocrystalline anisotropy", "settings": {"functional": "r2SCAN", "self-consistent": false}}, "method": {"name": "magnetocrystalline anisotropy, for the crystal as relaxed in r²SCAN", "program": "dft"}, "notes": ["The remaining notes are on the crystal's structure and ground state.", "r²SCAN can give a metal moments that are too large, or that the real one lacks, and can choose the wrong order."], "structure": {"cell": {"a": 4.912, "b": 8.469, "c": 8.497}, "sites": [["Hf", "2a", 0, 0, 0], ["Fe", "4h", 0, 0.2611, 0.5], ["Fe", "8k", 0.25, 0.25, 0.25], ["Al", "4g", 0, 0.3353, 0], ["Al", "4i", 0, 0, 0.3439], ["Al", "4j", 0.5, 0, 0.1857]], "relaxed_in": "r²SCAN", "starting_structure": "a calculated one from the Materials Project"}, "ground_state": {"method": "r²SCAN", "program": "dft", "energy_above_hull_meV_per_atom": 0, "magnetic_order": "ferromagnetic"}, "notes_on_the_results": {"notes": ["The anisotropy is not settled, since the spins' response to spin–orbit coupling comes out unstable. An unstable response may be the method's fault, or the calculated collinear order may be no minimum."]}, "run_times": {"this_calculation": ["r²SCAN single point with force-theorem magnetic anisotropy, stopped by an error, 3 runs (13 atoms, 360 k-points, spin-polarised): 59 s to 2.1 min each on 16 vCPUs (AMD EPYC), summing to 4.1 min."]}}